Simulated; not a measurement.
{"formula": "ZrTa3Co2", "space_group": "Fmm2", "property": "optical response and colour of a metal", "method": {"name": "r²SCAN", "program": "dft", "known_error": "In our tests on 21 metals, its reflectance near 633 nm missed the measured one by 4 percentage points in the median, but by 19 to 28 in copper, TiN and AuAl₂, and in an earlier test by 38 in VN."}, "notes": ["The spectrum is that of independent particles, without local fields or spin–orbit coupling. The free electrons' damping isn't calculated, but taken as 0.1 eV. The transitions between bands are smeared by 0.1 eV, and their lifetimes, which would smooth peaks and dips, are left out.", "A reflectance is a flat surface's at normal incidence, and the colour is that of its mirror reflection in daylight. They and ε are means over polarisations. The film is free-standing and has that mean ε, and the sunlight is AM1.5G. The sphere is far smaller than the wavelength, and a value for a range is a mean over photon energy.", "The lowest plasmon is taken as the first energy at which ε₁ rises through zero with an ε₂ under 2, or under 5 if that zero is sharp. The strongest peak of energy loss can lie far higher. Over 8 eV ε₁ often grazes zero, so the plasmon can be many eV wide, and another zero could have counted. Its energy hasn't been tested against measurement.", "The remaining notes are on the crystal's structure and ground state.", "r²SCAN puts the magnetic metals Cr, Fe and Co too low in energy beside many of their compounds, so one that has been made can seem unstable, most of all where that element is among its competing phases."], "structure": {"cell": {"a": 5.081, "b": 8.789, "c": 8.538}, "sites": [["Zr", "4a", 0, 0, 0], ["Ta", "4a", 0, 0, 0.3278], ["Ta", "8c", 0, 0.1616, 0.6597], ["Co", "8b", 0.25, 0.25, 0.4079]], "relaxed_in": "r²SCAN", "starting_structure": "a calculated one from the Open Quantum Materials Database"}, "values": {"unscreened_plasma_energy_of_free_electrons_eV": 2.98, "least_unscreened_plasma_energy_over_polarisations_eV": 2.65, "polarisation_of_plasmon_and_onset": "along b", "lowest_plasmon_eV": 19.95, "interband_onset_eV": null, "reflectance_percent": {"450 nm": 56, "550 nm": 58, "633 nm": 62, "650 nm": 62}, "permittivity_at_633_nm": {"ε1": -3.9, "ε2": 28}, "interband_ε2": {"0.5 eV": 126, "0.75 eV": 72, "1 eV": 49, "1.25 eV": 42, "1.5 eV": 39, "2 eV": 27, "3 eV": 19, "5 eV": 10}, "plasmonic_quality_−ε1/ε2_at_633_nm": 0.14, "colour_CIELAB": {"L*": 81, "a*": 2, "b*": 2, "C*": 3}, "sunlight_absorbed_by_an_opaque_piece_percent": 37, "daylight_through_a_10_nm_film_percent": 18, "width_of_hyperbolic_range_eV": 0.0, "absorption_of_a_small_sphere_in_water_um2_per_um3": {"400 to 700 nm": 12, "700 to 1350 nm": 3.7}, "mean_interband_ε2_from_800_to_2500_nm": 59}, "ground_state": {"method": "r²SCAN", "program": "dft", "energy_above_hull_meV_per_atom": 64, "magnetic_order": "none"}, "notes_on_the_results": {"notes": ["The free electrons' plasma energy is 2.98 eV (2.7 along a, 3.2 along b and 3.1 along c). The plasmon is given for light polarised along b, where the crystal conducts best. That polarisation's ε₁ first rises through zero at 0.25 eV, but with an ε₂ of 242 that is too damped to count as a plasmon. The lowest zero that is sharp, or has little loss, is the plasmon at 19.95 eV.", "For light polarised along b, the ε₂ of the transitions between bands is already over 1 at 0.3 eV, the lowest energy that is looked at, so no onset is given. A clear window, in which it stays under 1 just above the plasmon, is looked for only where the plasmon lies under 5 eV.", "The absorption of a small sphere of it in water has no strong, clear peak between 0.5 and 5 eV, but rises to 51 μm² per μm³ by 5 eV. The sphere's plasmon needs ε₁ near −3.5 and a small ε₂.", "From 1.02 eV to 1.55 eV, ε₁ is negative for one polarisation and positive for another, and that is the widest of several such stretches. But to count as hyperbolic it has to be larger in size than ε₂ in both, and no such range is 0.05 eV wide. Within that stretch it comes nearest at 1.42 eV, where ε is −5.1 + 41i along a, −1.9 + 36i along b and 5.2 + 42i along c."]}, "run_times": {"this_property": ["r²SCAN single point with independent-particle optics (6 atoms, 9×9×9 k-mesh, 103 bands, k·p interpolation between the k-points): 94 s on 4 vCPUs (AMD EPYC)."]}}